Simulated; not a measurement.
{"formula": "YRhSi3", "space_group": "I4mm", "property": "relaxed structure and formation energy", "method": {"name": "r²SCAN", "program": "dft", "known_error": "On alloys and other crystals with few anions or none in our tests, it missed measured formation enthalpies by 0.05 eV per atom and volumes by 1.5% on average. Its competing phases and elements may have used any of our builds. Put on one zero, their energies agreed within 0.13 meV per atom in nine of ten, but about one magnetic run in fifty ended in another state."}, "notes": ["A learned potential took the relaxation's first steps, and DFT finished it. No distortion of lower symmetry was looked for, except any that an order of spins or orbitals brings, so the crystal may be unstable against one.", "The hull is built from a list of measured and predicted phases of these elements, in the same method. Most of those were relaxed by a learned potential and then loosely by DFT, which in a few left the potential's cell as it was.", "In our tests the cohesive energies of 22 transition metals missed by 0.4 eV per atom on average, and a compound carries its elements' errors in proportion.", "The states at the Fermi level are averaged over about 0.1 eV.", "A label such as Si1 counts that element's sites, in the structure's order.", "The formation energy is relative to hcp Y (ferromagnetic in r²SCAN, unlike the real metal; the moments lower that metal by about 40 meV per Y atom), fcc Rh and diamond Si.", "Our list of phases has no other structure of this formula, so none was compared."], "values": {"formation_energy_eV_per_atom": -0.802, "energy_above_hull_meV_per_atom": 14, "cohesive_energy_eV_per_atom": 5.52, "band_gap_eV": 0.0, "states_at_fermi_level_per_eV_per_atom": 0.29, "unenhanced_sommerfeld_coefficient_mJ_per_K2_per_mol_of_atoms": 0.68, "density_g_per_cm3": 5.44, "volume_Å3_per_atom": 16.85, "magnetic_order": "none", "dimensions_of_bonding": 3, "is_polar": true, "nearest_neighbours_Å": {"Rh–Si": 2.32, "Y–Si": 3.05}, "neighbours": {"Y": "12 Si (4 at 3.05, 4 at 3.09 and 4 at 3.33 Å) and 5 Rh (4 at 3.30 and 1 at 3.38 Å)", "Rh": "5 Si (1 at 2.32 and 4 at 2.35 Å) and 5 Y (4 at 3.30 and 1 at 3.38 Å)", "Si1": "1 Rh at 2.32 Å, 4 Si at 2.55 Å and 4 Y at 3.05 Å", "Si2": "2 Rh at 2.35 Å, 2 Si at 2.55 Å and 4 Y (2 at 3.09 and 2 at 3.33 Å) [4 more Si at 2.94 Å]"}, "lowest_mixture_of_other_formulas": [{"formula": "Y5Rh4Si14", "space_group": "P2_1/c", "share_of_atoms": 0.657, "formation_energy_eV_per_atom": -0.796, "structure_is_by_analogy": true}, {"formula": "Y2Rh3Si5", "space_group": "C2/c", "share_of_atoms": 0.286, "formation_energy_eV_per_atom": -1.026, "structure_is_from": "the Materials Project"}, {"formula": "Si", "share_of_atoms": 0.057}], "energy_above_that_mixture_meV_per_atom": 14}, "structure": {"cell": {"a": 4.152, "c": 9.772}, "sites": [["Y", "2a", 0, 0, 0], ["Rh", "2a", 0, 0, 0.3455], ["Si", "2a", 0, 0, 0.5827], ["Si", "4b", 0, 0.5, 0.2337]], "relaxed_in": "r²SCAN", "before_relaxation": {"source": "a calculated one, made by putting other elements into a structure from the Materials Project or the Crystallography Open Database and relaxing it with the learned potential PET-OMat", "space_group": "I4mm", "cell": {"a": 4.18, "c": 9.789}, "sites": [["Y", "2a", 0, 0, 0], ["Rh", "2a", 0, 0, 0.3436], ["Si", "2a", 0, 0, 0.5819], ["Si", "4b", 0, 0.5, 0.2331]]}}, "notes_on_the_results": {"notes": ["The relaxed crystal is itself among the listed phases, one built by analogy with a form of TbRhSi₃.", "No lower state came from starting with parallel or opposed spins.", "Its electrons could fill whole bands, but these overlap the next by at least 1.98 eV."]}, "run_times": {"relaxation_and_ground_state": ["r²SCAN single point, 11 runs: from 6 s (5 atoms, 400 k-points, light settings) to 22 s (10 atoms, 216 k-points, spin-polarised, light settings) on 4 vCPUs (AMD EPYC), summing to 1.8 min.", "r²SCAN single point (10 atoms, 256 k-points, spin-polarised, light settings): 8 s on 16 vCPUs (AMD EPYC).", "r²SCAN relaxation (5 atoms, 512 k-points, 4 steps): 12 s on 4 vCPUs (AMD EPYC).", "r²SCAN single point with band energies (5 atoms, 512 k-points, bands at 284 k-points): 16 s on 4 vCPUs (AMD EPYC).", "Together these used 11 vCPU-minutes."]}}